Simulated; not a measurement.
{"step": "Hf(N(CH3)2)2(NH2)* → Hf(N(CH3)2)(NH2)* + N(CH3)2*", "face": "HfN(100)", "about": "Part of a network of reactions for the thermal atomic layer deposition of HfN on itself. The slab was cut from the crystal at rev-vdW-DF2's lattice (a = 4.529 Å), and is 6.9 Å thick, with its lowest 50% of atoms held and Hf and N outermost. In rev-vdW-DF2 it had the lowest surface energy of 6 endings with the film's own formula, of 6 low-index faces that aren't polar, each in its smallest cell. In rev-vdW-DF2's tests of this slab with Cl, CO and an adatom, a finer k-mesh than the energies' moved an energy of adsorption by up to 0.02 eV (1.1%), a wider cell (where the site was the same) by 0.01 eV (0.6%), and more held layers by 0.07 eV (3.0%), where the percentages are of those energies' mean size. Its low work function can bring the program's warning of density in the vacuum, but 7.5 Å more vacuum moved the energies of NH₃, NH₂ and Br by at most 0.001 eV (0.1% of their binding). Vibrations are taken on a rigid slab, so by the reduced mass the stretch of a bond to one of its N, other than H's, can be a quarter or more too low.", "method": "Plane-wave PAW DFT in our DFT code. rev-vdW-DF2 made the structures and vibrations, from starts that learned potentials proposed, and r²SCAN+rVV10, optB88-vdW and RPBE are single points on those structures. optB88-vdW is close kin to rev-vdW-DF2, so their agreement shows little, and RPBE has no dispersion, so it binds large fragments too weakly. A star marks what is adsorbed. Each fragment is alone in its cell on a clean face, where a film that grows is crowded and rough. Energies are electronic, with no zero-point energy unless they say so. The slab is Hf40N40, with its lowest 40 atoms held, in a cell of 1.03 nm² by 25 Å, with a dipole correction. Its k-mesh is 2×2 shifted for structures and 3×3 for energies, which are extrapolated from a Gaussian smearing of 0.2 eV. Each energy had a search for lower electronic states. rev-vdW-DF2's also tested for a magnet, and the other methods have spin only where it found one. Wavenumbers are with the slab held still, so by the reduced mass the stretch of a bond to one of its atoms is too low, by up to about half where that atom is much the lighter. Reactants and products are each at their lowest found, and apart, from runs that aren't among those timed here. Atoms count as bonded within 1.22 times the sum of their covalent radii plus 0.1 Å, and hollows of different stacking aren't told apart.", "search": "The learned potential PET-MAD began 18 scans and 40 guesses with the bonds half made, and refined the lowest, which it also tried at 24 other places. Another learned potential climbed from 32 copies of the lowest tops. DFT tried 1 of the lowest paths, and a lower one may exist. Moves between sites and conformers are taken to be faster than the step. One calculator jumped between all these structures, which is the likely cause of any warning on its trajectory's energy.", "known_errors": ["Against 15 barriers of small molecules on Ru, Rh, Ir and NiAl, derived from measurements (three are those of functionals that match molecular beams, one of them RPBE), the mean absolute error was 0.41 eV (46% of the mean size) in rev-vdW-DF2, 0.50 (55%) in r²SCAN+rVV10, 0.35 (39%) in optB88-vdW and 0.16 (18%) in RPBE. On average rev-vdW-DF2 put the 7 from the gas 0.56 eV (77%) too low, the 5 splittings on the surface 0.29 eV (31%) too low and the 3 recombinations 0.28 eV (22%) too high. In rev-vdW-DF2, 29 differences between them of over 0.2 eV (0.87 on average) were 58% off, and 86% had the right sign. So rev-vdW-DF2 missed our pass mark (0.2 eV and 25%, with differences under 50% off and 85% right in sign). RPBE met it. Trends between faces are barely tested. No measured case had a halogen, a precursor or a large ligand, or was on Mo or a silicide.", "In all 26 whole reactions that were checked against tabulated enthalpies (of metal halides, carbonyls and RuO₄), all four methods put the way from the gaseous precursor to the film too far uphill, by a mean 1.6 to 1.9 eV a molecule (47% to 57% of the mean size). Their spread doesn't show this error, and how it's shared among the steps is unknown.", "A random 162 steps were searched again on PET-MAD alone, about three times as hard and from another seed. In rev-vdW-DF2 its top was over 0.1 eV lower (about 14% of a typical barrier) in 24, and that much higher in 11. Only 10 of the lower ones were converged saddles that lead to the products, and those were at most 0.5 eV lower.", "As a test of the program alone, VASP made r²SCAN+rVV10 single points on the same structures for 1099 steps of smaller fragments without spin. Its barriers differed from our DFT code's by a mean 0.004 eV (0.6% of their mean size), and by at most 0.03."], "outcome": "The top is a saddle that was converged on DFT's forces, with a negative curvature along its mode. DFT relaxations from its two sides gave the structures before and after it. Those could stop at 0.05 eV/Å, so either may be a shelf and no true minimum.", "top_above_the_reactants_eV": {"rev-vdW-DF2": 0.81, "r²SCAN+rVV10": 0.91, "optB88-vdW": 0.76, "RPBE": 0.75, "range": "0.16 eV, 20% of their mean size (0.15 eV without RPBE)"}, "reaction_energy_eV": {"rev-vdW-DF2": 0.19, "r²SCAN+rVV10": 0.21, "optB88-vdW": 0.14, "RPBE": -0.2, "range": "0.41 eV, 222% of their mean size (0.07 eV without RPBE)", "signs": "differ, but only by RPBE's"}, "rates": {"about": "By transition-state theory, at kT/h over the highest in free energy of the top and the two sides, with no tunnelling, diffusion or count of equivalent paths. Where two fragments meet, a constant is per site, and is to be multiplied by both coverages. The adsorbate's atoms vibrate harmonically on a rigid slab, with imaginary modes and those under 50 cm⁻¹ raised to that, which understates the entropy of what is loosely bound.", "°C": [200, 300, 400], "forward": {"rev-vdW-DF2_zero_point_change_to_the_top_eV": -0.05, "rev-vdW-DF2_prefactor_over_the_top_at_300_°C_per_s": "1.1e+13", "log10_rate_constant_per_s": {"rev-vdW-DF2": [4.8, 6.3, 7.3], "r²SCAN+rVV10": [3.8, 5.5, 6.6], "optB88-vdW": [5.4, 6.8, 7.7], "RPBE": [5.5, 6.9, 7.8], "range": [1.7, 1.4, 1.2], "range_without_RPBE": [1.6, 1.3, 1.1]}}, "backward": {"rev-vdW-DF2_zero_point_change_to_the_top_eV": 0.02, "rev-vdW-DF2_prefactor_over_the_top_at_300_°C_per_s": "1.8e+11", "log10_rate_constant_per_s": {"rev-vdW-DF2": [4.4, 5.6, 6.4], "r²SCAN+rVV10": [3.7, 5.0, 5.9], "optB88-vdW": [4.5, 5.7, 6.5], "RPBE": [1.0, 2.8, 4.0], "range": [3.5, 2.9, 2.5], "range_without_RPBE": [0.8, 0.7, 0.6]}}}, "in_rev-vdW-DF2": {"apart": {"Hf(N(CH3)2)2(NH2)*": "Hf to 4 Hf and 1 N; N to 1 Hf (×3)", "Hf(N(CH3)2)(NH2)*": "Hf to 4 Hf and 1 N; N to 1 Hf (×2)", "N(CH3)2*": "N to 1 Hf"}, "along_the_path": {"before": {"eV_against_the_top_on_the_structures_mesh": -0.62, "parting_Hf1–N6_Å": 2.29, "bonded": "Hf to 4 Hf and 1 N; N to 1 Hf (×3)"}, "top": {"eV_against_the_top_on_the_structures_mesh": 0.0, "parting_Hf1–N6_Å": 3.44, "bonded": "Hf to 4 Hf and 1 N; N to 1 Hf (×3)"}, "after": {"eV_against_the_top_on_the_structures_mesh": -0.64, "parting_Hf1–N6_Å": 4.97, "bonded": "Hf to 4 Hf and 1 N; N to 1 Hf (×3)"}}, "at_the_top": {"bonds_to_the_slab_Å": {"Hf1–N(s)": [2.06], "Hf1–Hf(s)": [2.96, 3.07, 3.16, 3.25], "N6–Hf(s)": [2.22], "N15–Hf(s)": [2.38], "N20–Hf(s)": [2.33]}, "own_bonds_Å": {"C2–N6": 1.45, "N6–C7": 1.45, "Hf1–N15": 2.23, "C11–N15": 1.47, "N15–C16": 1.47, "Hf1–N20": 2.18}, "bader_charge_e": -0.86, "bader_charges_e": {"Hf1": 1.25, "C2": 0.34, "N6": -1.16, "C7": 0.33, "C11": 0.3, "N15": -1.23, "C16": 0.29, "N20": -1.36}, "work_function_eV": {"clean": 2.87, "with_it": 2.7}, "d_band_centre_of_the_bonded_atoms_when_clean_eV": 1.44, "largest_move_of_a_slab_atom_Å": 0.3, "wavenumbers_cm-1": "127i 72 81 86 92 106 124 149 160 163 203 211 223 241 247 266 274 277 299 342 365 426 467 477 482 607 625 891 922 1024 1024 1057 1061 1096 1102 1111 1124 1190 1201 1362 1367 1386 1388 1390 1408 1420 1424 1432 1436 1445 1448 1470 2764 2766 2792 2812 2827 2840 2877 2881 2884 2967 2987 3027 3295 3419", "structure_Å": "Hf1 0.00 0.00 2.06; C2 2.07 3.57 2.90; H3 2.98 3.39 2.30; H4 2.13 4.61 3.28; H5 2.14 2.90 3.79; N6 0.86 3.33 2.13; C7 -0.27 3.65 2.98; H8 -0.36 2.97 3.86; H9 -1.21 3.60 2.41; H10 -0.19 4.67 3.40; C11 3.11 -0.05 2.97; H12 4.11 -0.48 2.71; H13 3.08 0.98 2.60; H14 3.04 -0.05 4.07; N15 2.04 -0.85 2.36; C16 2.11 -2.21 2.90; H17 1.26 -2.82 2.54; H18 3.07 -2.71 2.59; H19 2.10 -2.21 4.01; N20 -1.95 0.96 2.31; H21 -2.66 0.24 2.54; H22 -2.13 1.77 2.91; Hf(s) -0.99 -1.86 -0.03; Hf(s) 1.06 2.40 0.13; Hf(s) -2.02 1.27 0.00; Hf(s) 2.13 -0.78 -0.02; N(s) 0.07 0.28 0.02"}}, "run_times": ["a search for a fragment's poses with the learned potential PET-MAD (102 atoms): 858 s on 16 vCPUs (AMD EPYC).", "a search for a step's saddles with the learned potential PET-MAD (102 atoms): 756 s on 16 vCPUs (AMD EPYC).", "rev-vdW-DF2 search for a saddle and its ends in our DFT code, with the learned potential PET-MAD choosing the steps (102 atoms): 1,354 s on 16 vCPUs (Intel Xeon).", "rev-vdW-DF2 relaxation of a slab in our DFT code (80 atoms): 41 s on 16 vCPUs (AMD EPYC).", "rev-vdW-DF2 single point on a slab in our DFT code, with a search for lower electronic states, 3 runs (80 to 102 atoms): 50 to 641 s each on 16 vCPUs (AMD EPYC, Intel Xeon).", "r²SCAN+rVV10 single point on a slab in our DFT code, with a search for lower electronic states, 2 runs (80 to 102 atoms): 185 to 563 s each on 16 vCPUs (AMD EPYC, Intel Xeon).", "optB88-vdW single point on a slab in our DFT code, with a search for lower electronic states, 2 runs (80 to 102 atoms): 68 to 74 s each on 16 vCPUs (AMD EPYC).", "RPBE single point on a slab in our DFT code, with a search for lower electronic states, 2 runs (80 to 102 atoms): 60 to 118 s each on 16 vCPUs (AMD EPYC, Intel Xeon).", "searches for saddles and their ends with a learned potential, and not DFT (102 atoms): 39 s on one shared H100.", "rev-vdW-DF2 force constants of an adsorbate by finite differences in our DFT code, 4 runs (102 atoms): 735 to 2,152 s each on 16 vCPUs (AMD EPYC, Intel Xeon)."]}